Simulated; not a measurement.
{"formula": "Ra2CaUO6", "space_group": "C2/m", "property": "electric field gradients and quadrupole couplings", "method": {"name": "r²SCAN", "program": "dft", "known_error": "In our tests on 74 crystals, 83 quadrupole couplings of various elements lay typically 10% from the measured ones, and within 25% four times in five, though small ones can be far off."}, "notes": ["The gradients are for atoms at rest. Vzz is the tensor's principal value of largest size. A coupling is the size of eQVzz/h, for the isotope's tabulated quadrupole moment Q (Stone, IAEA, INDC(NDS)-0833, 2021). A site's number counts its element's sites in the structure's order. The gradients are calculated with harder PAW data than usual, which can change the gradients at elements other than U by about a tenth.", "Spin–orbit coupling is left out, which can move the gradients at and beside U. In our tests it moved some heavy elements' by next to nothing, and Bi's in Bi₂Se₃ by over half.", "The remaining notes are on the crystal's structure and ground state.", "Nearly all the compounds of Ra from which the hull is built are copies of like elements' compounds, so a missing competing phase is likelier than usual.", "Where empty 5f levels set the gap, that in r²SCAN can be far narrower than a hybrid functional's, and we haven't tested it against measurement.", "With spin–orbit coupling a gap in r²SCAN is usually too narrow, so it needn't be nearer the real one than the gap without."], "caution": "Some of these results are doubtful; see the notes after them.", "values": {"sites": {"Ra": {"Vzz_1e21_V_per_m2": -6.29, "asymmetry": 0.65}, "Ca": {"Vzz_1e21_V_per_m2": -0.28, "asymmetry": 0.86, "isotope": "43Ca", "quadrupole_coupling_size_MHz": 0.274, "highest_NQR_line_MHz": 0.054}, "U": {"Vzz_1e21_V_per_m2": -4.15, "asymmetry": 0.83, "Vzz_axis": "at 47° to its shortest bond (to O)"}, "O1": {"Vzz_1e21_V_per_m2": -0.44, "asymmetry": 0.15, "isotope": "17O", "quadrupole_coupling_size_MHz": 0.274, "highest_NQR_line_MHz": 0.082}, "O2": {"Vzz_1e21_V_per_m2": -0.189, "asymmetry": 0.73, "isotope": "17O", "quadrupole_coupling_size_MHz": 0.117, "highest_NQR_line_MHz": 0.032}}}, "structure": {"cell": {"a": 10.752, "b": 6.199, "c": 6.241, "beta": 125.43}, "sites": [["Ra", "4i", 0.25, 0, 0.7482], ["Ca", "2a", 0, 0, 0], ["U", "2d", 0, 0.5, 0.5], ["O", "4i", 0.2641, 0, 0.218], ["O", "8j", 0.0242, 0.2631, 0.2886]], "relaxed_in": "r²SCAN", "starting_structure": "a guess, made by putting other elements into another crystal's structure, with its cell estimated from like compounds, by learned potentials and a fit to DFT's volumes"}, "ground_state": {"method": "r²SCAN", "program": "dft", "energy_above_hull_meV_per_atom": 0, "magnetic_order": "none"}, "notes_on_the_results": {"notes": ["Where the asymmetry is near 1, Vzz's sign and axis say little.", "The remaining notes are on the crystal's structure and ground state.", "The crystal's relaxation began in space group P2_1/c with 20 atoms in the primitive cell, and ended within 0.03 Å of the higher symmetry of space group C2/m."]}, "run_times": {"this_property": ["r²SCAN single point with electric field gradients (10 atoms, 6×6×6 k-mesh, 800 eV cutoff): 33 s on 4 vCPUs (Intel Xeon)."]}}